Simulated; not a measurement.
{"formula": "CsTa3O6(SeO3)2", "space_group": "P-3m1", "property": "relaxed structure and ground state", "method": {"name": "SCAN", "program": "VASP 6.6.1", "in_general": "The crystal is relaxed with density functional theory in VASP, a plane-wave PAW code, using SCAN, a meta-GGA functional, with spin. DFT starts from a learned potential's guess (PET-MAD or PET-OMat) where that lies near the starting structure, and from the starting structure too where the guess goes far. A few collinear magnetic orders are tried wherever a moment survives, and the relaxation keeps the starting symmetry unless such an order lowers it. All this is at 0 K, for perfectly ordered crystals, without zero-point energy, spin–orbit coupling, a Hubbard U or long-range dispersion forces. VASP gives the energies, forces and stresses, and our own optimiser moves the atoms and the cell, with the stress corrected for the finite cutoff."}, "values": {"volume_Å3_per_atom": 15.74, "density_g_per_cm3": 6.01, "formation_energy_eV_per_atom": -2.319, "band_gap_eV": 3.1, "least_direct_gap_eV": 3.1, "magnetic_order": "none"}, "structure": {"cell": {"a": 5.536, "c": 10.672}, "sites": [["Cs", "1a", 0, 0, 0], ["Ta", "1b", 0, 0, 0.5], ["Ta", "2d", "1/3", "2/3", 0.3025], ["Se", "2d", "1/3", "2/3", 0.7489], ["O", "6i", 0.1659, 0.8341, 0.3924], ["O", "6i", 0.493, 0.507, 0.8224]], "relaxed_in": "SCAN", "starting_structure": "a measured one from the Crystallography Open Database", "before_relaxation": {"space_group": "P-3m1", "cell": {"a": 5.515, "c": 10.571}, "sites": [["Cs", "1a", 0, 0, 0], ["Ta", "1b", 0, 0, 0.5], ["Ta", "2d", "1/3", "2/3", 0.3004], ["Se", "2d", "1/3", "2/3", 0.7527], ["O", "6i", 0.166, 0.834, 0.3913], ["O", "6i", 0.4934, 0.5066, 0.8253]]}}, "measured": ["Measured at an unlisted temperature: a = 5.515 Å and c = 10.571 Å (Cao et al., Inorganic Chemistry, 2015; COD 4343180). The relaxed volume is 1.7% larger. In the measured cell, the relaxed fractional coordinates put every atom within 0.04 Å of its measured place."], "notes_on_the_results": {"notes": ["Relaxed CsTa₃O₆(SeO₃)₂: space group P-3m1, 18 atoms in the primitive cell, 15.74 Å³ per atom, 6.01 g/cm³", "Neighbours: Cs has 12 O at 3.36 Å. Ta1 has 6 O at 1.96 Å [TaO₆ octahedron]. Ta2 has 6 O (3 at 1.87 and 3 at 2.13 Å) [TaO₆ octahedron, uneven bonds, angles 85 to 96°]. Se has 3 O at 1.72 Å [SeO₃ trigonal pyramid]. O1 has 2 Ta at 1.87 and 1.96 Å (175° apart). O2 has 1 Se at 1.72 Å, 1 Ta at 2.13 Å (Se–O–Ta 114°) and 2 Cs at 3.36 Å. The shortest Ta–Ta distance is 3.83 Å.", "Formation energy: −2.319 eV per atom, from bcc Cs (space group Im-3m), bcc Ta (space group Im-3m), trigonal Se (space group P3_121) and O₂ molecules.", "Magnetism: no moments survive from a start with parallel spins.", "Band gap (SCAN): 3.10 eV, direct, at Γ."]}, "run_times": {"this_calculation": ["VASP, SCAN single point, 2 runs (18 atoms): 6.4 min (108 k-points) and 13 min (36 k-points, spin-polarised, light settings) on 4 vCPUs (AMD EPYC).", "The learned potential PET-OMat, finite-difference Hessian to precondition DFT's relaxation (18 atoms): 11 s on 4 vCPUs (Intel Xeon).", "VASP, SCAN relaxation (18 atoms, 36 k-points, 6 steps): 6.0 min on 16 vCPUs (AMD EPYC).", "VASP, SCAN single point with band energies (18 atoms, 48 k-points, bands at 54 k-points): 5.5 min on 16 vCPUs (AMD EPYC).", "Together these used 4.4 vCPU-hours."]}}